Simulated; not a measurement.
{"series": "Al on Si's site in different crystals, at a charge of −1, as a scatterer of heat", "what_changes": "the host, in order of its own conductivity", "about": "These values are gathered from the members' own records, and the series may have further members that aren't given here. A pair of members is compared in the methods that have both. The methods disagree on it if two put it in opposite orders, each by more than any stated margin, and it's otherwise too close to tell if one is within that margin. Signs are counted likewise. A percentage is null where the mean size is within the margin. Agreement between methods doesn't show that they're right.", "quantities": [{"quantity": "the thermal resistivity that 1e20 defects per cm³ add at 300 K, in m K/kW", "methods_and_checks": ["Each value is from VASP's force constants in that method, our T-matrix for one defect, and phono3py's Boltzmann equation, with our own sum over the three lowest branches. HSE06 and PBEsol take part of their force constants from r²SCAN, so the three aren't independent. Scattering by free carriers is left out, and for dopants that give them the measured added resistivity is typically four times r²SCAN's. For other impurities r²SCAN's is typically off by a factor of 1.6, either way. Both missed our pass mark of 1.5. Defects nearly always lower the conductivity, so the tally of signs says little here."], "members": [{"member": "ordered SiGe", "r²SCAN": 2.38, "HSE06": 2.49, "PBEsol": 3.1}, {"member": "Si", "r²SCAN": 1.35, "HSE06": 1.35, "PBEsol": 1.74}, {"member": "β-Si3N4", "note": "Our conductivity of pure β-Si3N4 is 1.5 to 2 times the measured one.", "r²SCAN": 1.18, "HSE06": 1.24, "PBEsol": 1.49}, {"member": "4H-SiC", "note": "It's at 2b (0.3333, 0.6667, 0.25).", "r²SCAN": 0.274, "HSE06": 0.281, "PBEsol": 0.291}, {"member": "3C-SiC"}]}, {"quantity": "the fall in the conductivity, as a mean over directions, at 300 K with 1e20 defects per cm³, in per cent", "methods_and_checks": ["Each value is from VASP's force constants in that method, our T-matrix for one defect, and phono3py's Boltzmann equation, with our own sum over the three lowest branches. HSE06 and PBEsol take part of their force constants from r²SCAN, so the three aren't independent. Scattering by free carriers is left out, and for dopants that give them the measured added resistivity is typically four times r²SCAN's. For other impurities r²SCAN's is typically off by a factor of 1.6, either way. Both missed our pass mark of 1.5. Defects nearly always lower the conductivity, so the tally of signs says little here."], "members": [{"member": "ordered SiGe", "r²SCAN": 23.4, "HSE06": 24.9, "PBEsol": 25.0}, {"member": "Si", "r²SCAN": 17.7, "HSE06": 18.4, "PBEsol": 18.1}, {"member": "β-Si3N4", "note": "Our conductivity of pure β-Si3N4 is 1.5 to 2 times the measured one.", "r²SCAN": 19.7, "HSE06": 20.4, "PBEsol": 19.7}, {"member": "4H-SiC", "note": "It's at 2b (0.3333, 0.6667, 0.25).", "r²SCAN": 10.1, "HSE06": 11.3, "PBEsol": 10.8}, {"member": "3C-SiC"}]}, {"quantity": "the guest's mean stiffness against being moved alone, as a change in per cent from that of the atom that it replaces", "methods_and_checks": ["Each value is from VASP's force constants in that method, our T-matrix for one defect, and phono3py's Boltzmann equation, with our own sum over the three lowest branches. HSE06 and PBEsol take part of their force constants from r²SCAN, so the three aren't independent. Scattering by free carriers is left out, and for dopants that give them the measured added resistivity is typically four times r²SCAN's. For other impurities r²SCAN's is typically off by a factor of 1.6, either way. Both missed our pass mark of 1.5."], "members": [{"member": "ordered SiGe", "r²SCAN": -13.0, "HSE06": -15.0, "PBEsol": -13.0}, {"member": "Si", "r²SCAN": -15.0, "HSE06": -16.0, "PBEsol": -15.0}, {"member": "β-Si3N4", "note": "Our conductivity of pure β-Si3N4 is 1.5 to 2 times the measured one.", "r²SCAN": -26.0, "HSE06": -28.0, "PBEsol": -27.0}, {"member": "4H-SiC", "note": "It's at 2b (0.3333, 0.6667, 0.25).", "r²SCAN": -22.0, "HSE06": -24.0, "PBEsol": -23.0}, {"member": "3C-SiC", "r²SCAN": -23.0, "HSE06": -24.0, "PBEsol": -24.0}], "agreement": {"margin": 2.0, "all methods": {"on_each_member's_sign": {"agree": 5, "disagree": 0}, "on_each_pair's_order": {"agree": 8, "disagree": 0, "too_close_to_tell": 2}}, "HSE06 against r²SCAN": {"on_each_member's_sign": {"agree": 5, "disagree": 0}, "on_each_pair's_order": {"agree": 8, "disagree": 0, "too_close_to_tell": 2}, "mean_difference": -1.6, "mean_absolute_difference_as_percent_of_the_mean_size": 8.1, "mean_absolute_difference_in_changes_between_members_as_percent_of_their_mean_size": 8.8}, "PBEsol against r²SCAN": {"on_each_member's_sign": {"agree": 5, "disagree": 0}, "on_each_pair's_order": {"agree": 8, "disagree": 0, "too_close_to_tell": 2}, "mean_difference": -0.6, "mean_absolute_difference_as_percent_of_the_mean_size": 3.0, "mean_absolute_difference_in_changes_between_members_as_percent_of_their_mean_size": 8.8}}}]}